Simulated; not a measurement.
{"property": "binding energies and charge levels of a defect pair", "host": "crystalline InGaZnO₄, with Ga and Zn ordered in rows", "formula": "InGaZnO4", "space_group": "P2/m", "defect": "Al on a site of Zn next to Ga on a site of Zn", "symbol": "Al_Zn–Ga_Zn", "method": "The defects' values and the gaps are calculated by DFT, and not measured. The main ones are the hybrid HSE06's, with PBE0's and r²SCAN's beside them where those were obtained. The program is the DFT code, a plane-wave PAW code, at 420 eV, with one mean-value k-point in each supercell. In every functional the cell is held at r²SCAN's lattice, and the host's sites and the distances between them are r²SCAN's. At each charge r²SCAN relaxed many starts in the small cell (sites, bonds made or broken, spins and random moves), and the best of those in the main cell. HSE06 then relaxed the best few at the charges that might be stable, with further starts where a carrier might settle on one atom. PBE0, whose gap is wider, relaxed HSE06's lowest states again. Charged cells have Kumagai and Oba's correction (Phys. Rev. B 89, 195205), by our own code, with the static permittivity. Band edges are the perfect crystal's in the same functional, a hybrid's from a coarse mesh plus r²SCAN's change to a fine one, and they aren't shifted to the measured gap. As a check of the size, r²SCAN's lowest structures were relaxed again in the large cell. There is no spin–orbit coupling, dispersion term or vibrational energy. Each run's spin is collinear and fixed. Open shells with no net spin were tried only on dangling bonds in a covalent crystal, or where some moments had turned over by themselves. Holes on separate anions were mostly tried only with parallel spins, so their net spin is undecided.", "known_error": "Against 60 measured levels of pairs, most of them in Si and none a deep one in an oxide, this method's HSE06 missed by 0.09 eV on average and by at most 0.42, so close levels or spins may be in the wrong order, and 14 of the 60 came out metastable or at or beyond a band's edge. Against 18 measured binding energies HSE06 missed by 0.21 eV on average and by at most 0.74, nearly always binding too strongly. Other functionals' values weren't checked against measurements. Levels in wide-gap oxides and nitrides are probably less sure, since they move with the share of exact exchange. The large cell moved about 95% of r²SCAN's levels and bindings by 0.09 eV or less, though it tends to move a layered host's further. Searching 61 defects again, with three times the random moves, found a lower state in HSE06 for 5 of them, by 0.2 to 0.5 eV, and at 7 of 183 stable charges.", "definitions": "The two parts are nearest neighbours of their kinds of site, and an interstitial lies beside its partner or on an atom beside it. A binding energy is the separate parts' energy less the pair's, so it's positive where they attract. At a fixed charge the parts share it in the cheapest way that their counted states allow, which may leave a hole (h⁺) or an electron (e⁻) to the crystal. At a given Fermi level each has its own stable charge, and electrons come and go at that level. A neutral defect is the lowest of its neutral state and its charged ones with their carriers given to the crystal, at the band's edge or self-trapped. Each charge has the lowest sites, shape and spin that were found for it, so a level may join states on unlike sites. Levels are thermodynamic. Stable charges, structures and unlabelled values are HSE06's. A level at or just beyond an edge is of a localised state, and may lie inside the real gap, above all where HSE06's is too narrow. Another functional's values are for the same charges, from its own valence band, and may lie outside its own gap. They're left out where no such state was obtained in it, or its lowest isn't counted. A state isn't counted if a carrier has over 30% of its weight spread on the far half of the atoms, so shallow, hydrogen-like levels are missing, and such a donor or acceptor shows as charged across the gap. Nor is one in which the host breaks down at an extreme charge, by joining its anions with more holes than the parts bring or by further atoms leaving their sites, though most that have a milder charge's shape do count, as do most pairs with v_O at +2. Such states weren't searched in full. A state's energy is its cell's less the perfect cell's, with its electrons exchanged at the valence band's top and no reservoir for its atoms. Its nearest atoms are in Å from its middle. An atom's moment is the spin in its share of the cell, which can be a neighbour's dangling bond's. A small v is a vacancy.", "notes_with_values_in_HSE06_unless_they_name_another_method": [], "band_gap_eV": {"HSE06": 2.98, "PBE0": 3.68, "r2SCAN": 1.78}, "binding_energies": {"at_fixed_charge": [{"reaction": "Al_Zn(+1) + Ga_Zn(+1) → Al_Zn–Ga_Zn(+2)", "binding_eV": {"HSE06": -0.42, "PBE0": -0.43, "r2SCAN": -0.42, "r2SCAN_in_the_large_cell": -0.4}}], "by_fermi_level_in_HSE06": [{"fermi_level": "the valence band's top", "reaction": "Al_Zn(+1) + Ga_Zn(+1) → Al_Zn–Ga_Zn(+2)", "binding_eV": {"HSE06": -0.42}}, {"fermi_level": "mid-gap", "reaction": "Al_Zn(+1) + Ga_Zn(+1) → Al_Zn–Ga_Zn(+2)", "binding_eV": {"HSE06": -0.42}}, {"fermi_level": "the conduction band's bottom", "reaction": "Al_Zn(+1) + Ga_Zn(+1) → Al_Zn–Ga_Zn(+2)", "binding_eV": {"HSE06": -0.42}}], "between_neutral_defects_in_HSE06": {"binding_eV": {"HSE06": -0.42}, "with_their_carriers_in_the_crystal": ["Al_Zn–Ga_Zn(+2)", "Al_Zn(+1)", "Ga_Zn(+1)"]}, "further_apart_in_r2SCAN": {"charge": 2, "about": "Some pairings beyond nearest neighbours, on the nearest pair's kinds of site, each relaxed once at its spin, with no search. A negative energy means that it's bound more strongly.", "pairings": [{"sites_apart_Å": 4.61, "energy_above_the_nearest_pair_eV": {"r2SCAN": -0.07}}, {"sites_apart_Å": 4.68, "energy_above_the_nearest_pair_eV": {"r2SCAN": 0.01}}]}}, "stable_charges_in_HSE06": [2], "charge_transition_levels": [], "parts_alone": {"Al_Zn": {"stable_charges_in_HSE06": [1], "charge_transition_levels": []}, "Ga_Zn": {"stable_charges_in_HSE06": [1], "charge_transition_levels": []}}, "states": [{"method": "HSE06", "charge": 2, "stable_for_fermi_levels_eV": [0.0, 2.98], "net_spin_μB": 0, "structure": "One Al lies on a 5-fold site of Zn, with 5 O at 1.79 to 2.23 Å. One Ga lies on a 5-fold site of Zn, with 5 O at 1.86 to 2.23 Å. Those two atoms are 3.27 Å apart.", "energy_eV": {"HSE06": 2307.361}, "of_which_Kumagai_Oba_correction_eV": 0.544, "nearest_atoms": ["Al -0.82 1.42 -0.01", "Ga 0.82 -1.42 0.01", "O -0.75 3.18 0.24", "O -2.38 0.52 0.24", "O 0.74 0.48 0.19", "O -0.85 1.40 -1.85", "O 2.43 -2.29 0.31", "O -0.79 -2.37 0.26", "O 0.80 -1.45 -1.89", "O -0.72 1.45 2.21", "O 0.89 -1.35 2.24"], "next_state_found": {"method": "HSE06", "higher_by_eV": {"HSE06": 0.04}, "net_spin_μB": 0, "structure": "One Al lies on a 5-fold site of Zn, with 4 O at 1.78 to 1.84 Å. One Ga lies on a 5-fold site of Zn, with 4 O at 1.85 to 1.90 Å. Those two atoms are 3.41 Å apart."}}], "search": {"charges_tried": [0, 1, 2], "r2SCAN_relaxations_in_the_small_cell": 134, "r2SCAN_relaxations_in_the_main_cell": 5, "HSE06_relaxations": 2}, "host_crystal": {"lattice": "relaxed in r²SCAN", "primitive_cell_Å": ["6.6339 0.0247 0.0277", "-1.6478 2.8541 0.0000", "1.6985 0.9806 8.6079"], "atoms_Å": ["Ga 1.6543 2.8578 0.0470", "In 1.6927 2.8800 5.5759", "Ga 0.0327 1.9216 2.4968", "O 1.6350 2.8467 2.2002", "O 0.0520 1.9327 0.3436", "O 6.6606 1.9428 4.4664", "O 5.0066 0.9878 6.7130", "Zn 1.6929 0.9774 8.5639", "In 5.0097 2.8923 5.5897", "Zn 3.3403 1.9285 2.5878", "O 5.0529 2.9173 2.3209", "O 3.2680 1.8868 0.2505", "O 3.3670 1.9440 4.5695", "O 1.6662 0.9620 6.5822"], "static_permittivity_in_r2SCAN_xx_yy_zz": [9.2, 9.1, 17.2], "supercells": {"small": {"atoms": 84, "nearest_image_Å": 9.9}, "main": {"atoms": 168, "nearest_image_Å": 13.2, "matrix": [[-2, -3, 1], [0, 3, -1], [-1, -3, -1]], "k_point": [0.147, 0.187, -0.292]}, "large": {"atoms": 336, "nearest_image_Å": 17.3}}}, "run_times": ["search of many r²SCAN relaxations, four at a time, in the small cell, 7 runs (84 atoms): 394 to 1,885 s each on 16 vCPUs (AMD EPYC).", "r²SCAN relaxation, in the main cell, 8 runs: 70 to 166 s each on 8 vCPUs (AMD EPYC).", "HSE06 band edges, in the primitive cell (14 atoms): 20 s on 32 vCPUs (AMD EPYC).", "r²SCAN band edges, in the primitive cell, 2 runs (14 atoms): 8 to 75 s each on 32 vCPUs (AMD EPYC).", "HSE06 relaxation, in the main cell, 3 runs: 7 s each on one H100.", "r²SCAN relaxation, in the large cell: 64 s on 32 vCPUs (AMD EPYC).", "r²SCAN relaxation, in the large cell: 8 s on one H100.", "PBE0 relaxation, in the main cell, 2 runs: 7 s each on one H100.", "PBE0 band edges, in the primitive cell (14 atoms): 19 s on 32 vCPUs (AMD EPYC)."]}